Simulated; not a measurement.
{"formula": "GaS", "space_group": "R-3m", "property": "Seebeck coefficient against doping and temperature", "of": {"carriers": "electrons"}, "method": {"name": "Boltzmann equation at a constant relaxation time, on HSE06's bands with spin–orbit coupling, as our own script fitted them to its levels and r²SCAN's", "program": "The DFT code and BoltzTraP2 26.3.1"}, "notes": ["BoltzTraP2 interpolated the bands from 335 k-points that symmetry leaves distinct, and misses further points near the edges by about 1 meV.", "Each mass is that of one parabolic band with as many electrons and the same conductivity or Seebeck coefficient.", "The values without an axis are for grains of all orientations side by side.", "While one sign of carrier conducts, the coefficient depends on how the relaxation time changes with energy, and not on its length. The second set of values has scattering in proportion to the density of states, which in doped crystals missed measurements by more, nearly always falling short, and sometimes had the wrong sign.", "Doping only moves the Fermi level in the static crystal's bands, which is crude at 10²¹ per cm³. Phonon drag and polarons are left out, and whether the crystal can be so doped or so heated isn't calculated.", "The remaining notes are on the crystal's structure and ground state.", "A real form can lie above another if it is made at high pressure or temperature. DFT can also misrank two forms, as r²SCAN puts rutile above anatase, and hcp Co above bcc.", "The gap in r²SCAN+rVV10 is typically 20 to 30% too narrow, by our tests."], "caution": "Some of these results are doubtful; see the notes after them.", "structure": {"cell": {"a": 3.588, "c": 23.256}, "sites": [["Ga", "6c", 0, 0, 0.0523], ["S", "6c", 0, 0, 0.2351]], "relaxed_in": "r²SCAN+rVV10", "starting_structure": "a calculated one from the Materials Project"}, "values": {"net_doping_per_cm3": [1e+18, 1e+19, 1e+20, 1e+21], "seebeck_coefficient_microvolt_per_K": {"300 K": [-538, -341, -157, -46], "600 K": [-627, -429, -237, -90], "900 K": [-684, -486, -291, -125]}, "seebeck_coefficient_with_scattering_by_density_of_states_microvolt_per_K": {"300 K": [-491, -296, -122, -17], "600 K": [-579, -381, -191, -46], "900 K": [-629, -431, -236, -75]}, "seebeck_coefficient_by_axis_microvolt_per_K": {"a": {"300 K": [-540, -343, -159, -49], "600 K": [-631, -433, -241, -97], "900 K": [-691, -493, -298, -134]}, "c": {"300 K": [-535, -338, -154, -41], "600 K": [-621, -423, -230, -76], "900 K": [-672, -473, -278, -107]}}, "conductivity_over_relaxation_time_1e18_per_ohm_m_s": {"300 K": [0.056, 0.56, 5.6, 50], "600 K": [0.054, 0.54, 5.4, 50], "900 K": [0.053, 0.53, 5.2, 49]}, "conductivity_over_relaxation_time_by_axis_1e18_per_ohm_m_s": {"a": {"300 K": [0.052, 0.52, 5.2, 49], "600 K": [0.051, 0.51, 5.1, 50], "900 K": [0.051, 0.51, 5.1, 50]}, "c": {"300 K": [0.065, 0.65, 6.3, 53], "600 K": [0.061, 0.61, 6.0, 51], "900 K": [0.056, 0.56, 5.5, 48]}}, "fermi_level_above_the_conduction_band_bottom_eV": {"300 K": [-0.1, -0.04, 0.04, 0.25], "600 K": [-0.25, -0.13, 0.0, 0.23], "900 K": [-0.42, -0.24, -0.05, 0.21]}, "conductivity_mass_in_electron_masses": {"300 K": [0.5, 0.5, 0.51, 0.56], "600 K": [0.52, 0.52, 0.52, 0.56], "900 K": [0.54, 0.54, 0.54, 0.57]}, "seebeck_mass_in_electron_masses": {"300 K": [1.4, 1.4, 1.4, 1.5], "600 K": [1.4, 1.4, 1.4, 1.6], "900 K": [1.5, 1.5, 1.5, 1.6]}, "highest_power_factor_over_relaxation_time_1e10_W_per_m_K2_s": {"300 K": 14, "600 K": 40, "900 K": 78}, "doping_at_that_power_factor_per_cm3": {"300 K": 1e+20, "600 K": 1e+21, "900 K": 1e+21}, "seebeck_coefficient_at_that_power_factor_microvolt_per_K": {"300 K": -141, "600 K": -90, "900 K": -125}, "with_a_coefficient_of_at_least_100_microvolt_per_K": {"highest_power_factor_over_relaxation_time_1e10_W_per_m_K2_s": {"600 K": 40}, "doping_at_that_power_factor_per_cm3": {"600 K": 8e+20}, "seebeck_coefficient_at_that_power_factor_microvolt_per_K": {"600 K": -101}}, "gap_of_these_bands_eV": 2.41}, "ground_state": {"method": "r²SCAN+rVV10", "program": "dft", "energy_above_hull_meV_per_atom": 6, "magnetic_order": "none"}, "notes_on_the_results": {"notes": ["The bands are r²SCAN's, corrected by a fit to HSE06's own levels at 58 k-points. Near the edges the fit misses a point that is left out of it by about 2 meV, on average.", "The bands have a gap of 2.41 eV, against a gap of 1.99 eV in r²SCAN with spin–orbit coupling.", "Within 0.3 eV of their bottom, the conduction bands have minima at the zone-boundary point k = (0, 0.5, 1) (3 valleys), at the zone-boundary point k = (0, 0, 1.5) (one valley, 0.17 eV higher) and at the zone-boundary point k = (0.5, 0, 0.5) (3 valleys, 0.27 eV higher). Here k is in the reciprocal axes of the conventional cell. Valleys with a barrier of under 15 meV between them count as one.", "The highest power factor is sought among the dopings of 10¹⁷ to 10²¹ per cm³ that give the coefficient the carriers' own sign, and leave the Fermi level within 0.5 eV of the gap. At 600 and 900 K it is still rising at one of those limits. At 600 K its coefficient is under 100 μV/K in size, so the carriers' own conduction of heat would leave a poor thermoelectric.", "The remaining notes are on the crystal's structure and ground state.", "The crystal lies 6 meV per atom above another structure of this formula, a measured one (COD 9008966) in space group P6_3/mmc."], "on_the_method": {"known_error": "In our only tests with gaps over 1 eV in r²SCAN, on three oxides and TiCoSb, whose gaps reach 2.2 eV, it fell short of all 14 measured coefficients, typically by a third."}}, "run_times": {"this_property": ["r²SCAN single point, 2 runs (4 atoms): 3 s (100 k-points) and 9 s (512 k-points) on 4 vCPUs (Intel Xeon).", "r²SCAN single point with band energies, 2 runs (4 atoms, 100 k-points): 3 s (bands at 25 k-points) and 5 s (bands at 94 k-points) on 4 vCPUs (Intel Xeon).", "r²SCAN+SOC single point with band energies, 2 runs (4 atoms, 100 k-points): 8 s (bands at 10 k-points) and 13 s (bands at 60 k-points) on 4 vCPUs (AMD EPYC).", "r²SCAN+SOC single point with band energies, 2 runs (4 atoms, 100 k-points): 10 s (bands at 160 k-points) and 10 s (bands at 199 k-points) on 16 vCPUs (AMD EPYC).", "Gaussian-process model of a hybrid's correction to the bands, 3 runs: 1 to 2 s each on 4 vCPUs (Intel Xeon), summing to 4 s.", "HSE06+SOC single point with band energies, 2 runs (4 atoms, 64 k-points, light settings): 32 s (bands at 20 k-points) and 34 s (bands at 28 k-points) on 16 vCPUs (AMD EPYC).", "BoltzTraP2, band interpolation and Boltzmann transport (4 atoms, 4 bands, 335 irreducible k-points): 5 s on 4 vCPUs (Intel Xeon).", "BoltzTraP2, band interpolation and search for valleys (4 atoms, 4 bands, 335 irreducible k-points): 4 s on 4 vCPUs (Intel Xeon).", "Together these used 27 vCPU-minutes."]}}